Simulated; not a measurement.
{"formula": "WN2", "space_group": "Fd-3m", "property": "surface energy and band edges", "of": {"face": "(3 1 1)", "terminations": ["W, with 3 N at 0.96 Å beneath it as cut", "N, with W at 0.32 Å beneath it as cut"]}, "method": {"name": "r²SCAN on a slab", "program": "dft"}, "notes": ["The cut breaks 5.0 W–N (1.84 Å) bonds per nm², for the two new faces together.", "The slab's two sides differ, so its energy and stress are their means, and any pair of numbers is in the order of the terminations.", "The slab is bare and stoichiometric. A learned potential (PET-OMat) chose its cut.", "The values leave out spin–orbit coupling."], "caution": "Some of these results are doubtful; see the notes after them.", "values": {"mean_surface_energy_J_per_m2": null, "ionisation_energy_eV": null, "electron_affinity_eV": null}, "structure": {"origin_choice": 2, "cell": {"a": 8.504}, "sites": [["W", "8a", 0.125, 0.125, 0.125], ["N", "16c", 0, 0, 0]], "relaxed_in": "r²SCAN", "starting_structure": "a calculated one from the Materials Project", "slab": {"atoms": 42, "thickness_A": 17.9, "surface_cell": {"a": 6.01, "b": 10.41, "gamma": 73.2}}}, "ground_state": {"method": "r²SCAN", "program": "dft", "energy_above_hull_meV_per_atom": 166, "magnetic_order": "none"}, "notes_on_the_results": {"notes": ["As cut, the slab has an electric field inside, from a polar cut or from charge that passes between its sides, and it wasn't relaxed. Another termination of this face needn't have one. Such a field tilts a slab's levels, and makes its energy depend on its thickness. So its figures are unreliable, and none is given as a value.", "The remaining notes are on the crystal's structure and ground state.", "The crystal's relaxation moved far from the starting structure.", "The crystal's relaxation began in space group I-42d with 6 atoms in the primitive cell, and ended within 0.03 Å of the higher symmetry of space group Fd-3m.", "Another structure of this formula, one from the Materials Project in space group P6_3/mmc, lies 59 meV per atom below the crystal.", "At its size, the gap in r²SCAN is typically 20 to 40% too narrow, by our tests, and can be under half the real one."], "on_the_method": {"known_error": "None applies, since it gives no value."}}, "run_times": {"this_property": ["The learned potential PET-OMat, first guess at the structure, which DFT may not use (6 atoms): 8 s on 4 vCPUs (AMD EPYC).", "The learned potential PET-OMat, screening and relaxations of candidate slabs, 3 runs (at most 128 atoms): from 2.1 min (1 face) to 5.8 min (7 faces) on 16 vCPUs (AMD EPYC), summing to 11 min.", "r²SCAN relaxation in a fixed cell, 7 runs (cell with vacuum): from 58 s (48 atoms, 9 k-points, 8 steps) to 3.2 min (84 atoms, 12 k-points, 7 steps) on 16 vCPUs (AMD EPYC), summing to 13 min.", "r²SCAN single point, 19 runs: from 13 s (36 atoms, 6 k-points, cell with vacuum) to 5.5 min (84 atoms, 30 k-points, cell with vacuum) on 16 vCPUs (AMD EPYC), summing to 26 min.", "r²SCAN single point, 5 runs: from 12 s (6 atoms, 175 k-points) to 42 s (6 atoms, 1,134 k-points) on 4 vCPUs (AMD EPYC), summing to 1.9 min.", "r²SCAN single point with band energies, 3 runs (cell with vacuum): from 86 s (60 atoms, 15 k-points, bands at 17 k-points) to 4.1 min (84 atoms, 27 k-points, bands at 11 k-points) on 16 vCPUs (AMD EPYC), summing to 7.6 min.", "r²SCAN single point with band energies (6 atoms, 5×5×5 k-mesh, bands at 1 k-point): 7 s on 4 vCPUs (AMD EPYC).", "HSE06 single point with band energies (6 atoms, 5×5×5 k-mesh, bands at 1 k-point): 19 s on 16 vCPUs (AMD EPYC).", "HSE06 single point (6 atoms, 5×5×5 k-mesh): 19 s on 16 vCPUs (AMD EPYC).", "HSE06 single point, 3 runs (cell with vacuum): from 89 s (48 atoms, 4 k-points) to 13 min (60 atoms, 8 k-points) on 16 vCPUs (AMD EPYC), summing to 16 min.", "Together these used 20 vCPU-hours.", "These runs were for 6 cuts of its faces together."]}}